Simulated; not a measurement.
{"material": "amorphous Si₁₁Ge₅Se₆₁Te₂₃", "family": "selector and phase-change alloys", "design": {"base": "Se", "second": "Ge", "second_percent": 5, "third": "Si", "third_percent": 11, "fourth": "Te", "fourth_percent": 23}, "nominal_atomic_percent": {"Ge": 5.0, "Se": 61.0, "Si": 11.0, "Te": 23.0}, "method": "One cell of this glass, which learned potentials quenched from the melt and DFT then relaxed. One cell's values scatter about the glass's. The melts were cooled under a load, which was chosen to bring six trial glasses near their measured densities. So fast a quench leaves more disorder than a real glass has, and the composition may really crystallise or unmix. VASP then calculated the cells in r²SCAN+rVV10 at one k-point, without spin. A cell counts as relaxed if no force is over 0.15 eV/Å. A learned potential proposes how the ions follow a strain or a field, and directions in which it slides are pinned. That can leave one cell's modulus a fifth too high. The moduli are Voigt's averages, an upper bound. Neighbours are counted within 0.4 Å of the sum of their covalent radii but not across four-membered rings, and their means are over the atoms. The mean bond length averages each kind of bond's median. The formation energy is from the elements' crystals and molecules, whose runs had their own cutoff and k-meshes, with no correction. The electrons' responses are plain r²SCAN's. The spectrum is of independent electrons on a finer mesh, with the empty bands raised by HSE06's shift. Tauc's line is fitted where α is 100,000 to 400,000 per cm. The index is at 1550 nm, from that spectrum alone. The index leaves out the defects' absorption, below the Tauc gap or under 0.25 eV in r²SCAN. A nearly gapless cell's index can be a fifth from the others'.", "check_against_measurements": {"summary": "Against measurements on chalcogenide films and glasses, this method's mean error, and its root-mean-square error in a change, were: density 3% low and 4% (32 cases, and 1 with no value); Young's modulus 14% low and 20% (32 cases); index 7% high and 11% (18 cases); dielectric constant κ 4% high and 24% (8 cases, and 2 with no value); Tauc gap 22% low and 29% (27 cases). Over amorphous materials of all sorts, they were 1% high and 2% for 50 bond lengths, and 1% high and 13% for 53 coordination numbers. Between like materials the Tauc gap did no better than predicting no change. There were too few cases to judge dielectric constant κ. No formation energy or thermal conductivity was compared.", "properties": {"density": {"bar": "met", "least_change_taken_as_resolved": "10%"}, "Young's modulus": {"bar": "missed, with an error in a change of 20%, against a bar of 13% and 44% for predicting no change", "least_change_taken_as_resolved": "22%"}, "refractive index": {"bar": "missed, with an error in a change of 11%, against a bar of 3.5% and 22% for predicting no change", "least_change_taken_as_resolved": "13%"}, "mean bond length": {"bar": "missed, with an error in a change of 2.7% among films, against a bar of 2% and 22% for predicting no change", "least_change_taken_as_resolved": "4%"}, "mean coordination number": {"bar": "missed, with an error in a change of 13% (15% among films), against a bar of 10% and 69% for predicting no change", "least_change_taken_as_resolved": "17%"}}, "failed": {"Tauc gap, between like materials": "an error in a change of 29%, against a bar of 9% and 24% for predicting no change"}}, "atoms_in_the_cell": {"Ge": 5, "Se": 61, "Si": 11, "Te": 23}, "density_g_per_cm3": 4.212, "youngs_modulus_gpa": 10.421, "mean_coordination": 2.32, "mean_bond_length_angstrom": 2.421, "formation_energy_ev_per_atom": -0.112, "refractive_index": 2.665, "tauc_gap_ev": 1.249, "bulk_modulus_gpa": 8.583, "shear_modulus_gpa": 4.016, "electronic_dielectric_constant": 6.799, "hse06_gap_between_levels_at_gamma_ev": 1.463, "failures": [], "structure_from_the_learned_potential": {"cubic_cell_side_angstrom": 14.844, "positions_angstrom": {"Ge": [[13.704, 4.736, 2.55], [3.752, 1.81, 14.208], [13.49, 5.5, 9.119], [13.657, 11.862, 9.638], [3.161, 9.848, 1.211]], "Se": [[4.296, 11.788, 0.379], [1.927, 1.421, 6.071], [6.358, 6.829, 11.232], [4.19, 8.785, 5.929], [6.432, 12.389, 7.28], [3.646, 13.887, 3.464], [12.322, 8.009, 1.161], [12.151, 5.738, 4.07], [2.163, 2.96, 0.669], [10.056, 1.391, 10.83], [3.343, 6.23, 8.894], [9.026, 10.713, 9.459], [2.716, 12.067, 7.478], [14.723, 7.33, 9.997], [7.956, 1.628, 14.164], [6.287, 9.053, 4.96], [0.399, 8.778, 6.643], [3.536, 2.477, 9.27], [7.495, 11.406, 11.285], [8.53, 1.713, 3.01], [11.351, 0.36, 14.4], [1.88, 10.676, 3.061], [9.387, 5.393, 1.449], [10.155, 11.726, 6.158], [6.776, 13.146, 2.824], [2.441, 0.679, 12.572], [10.29, 10.465, 13.973], [10.769, 2.406, 3.511], [11.201, 13.261, 2.919], [5.216, 0.735, 0.791], [12.839, 4.376, 0.365], [12.104, 11.801, 0.065], [10.663, 6.762, 13.179], [13.676, 0.737, 13.949], [5.786, 2.849, 2.119], [4.87, 3.265, 12.705], [4.082, 6.381, 11.186], [3.691, 11.581, 4.202], [12.397, 12.796, 11.408], [7.918, 8.796, 6.679], [12.734, 9.907, 3.977], [0.904, 11.018, 10.467], [4.191, 13.023, 10.502], [14.073, 13.815, 8.264], [14.407, 2.592, 3.301], [9.315, 10.051, 3.035], [12.325, 10.107, 8.8], [0.63, 6.323, 2.571], [12.071, 6.806, 7.709], [5.03, 4.894, 5.739], [5.345, 9.718, 9.266], [13.343, 9.271, 12.464], [0.992, 14.683, 9.695], [6.995, 9.198, 14.124], [8.77, 5.379, 5.013], [9.244, 1.399, 7.107], [0.62, 12.249, 13.514], [12.332, 4.478, 10.927], [1.35, 4.137, 11.447], [4.63, 8.125, 2.033], [9.462, 14.761, 8.927]], "Si": [[11.686, 8.666, 13.919], [3.062, 2.617, 11.482], [10.927, 11.282, 4.047], [11.322, 6.091, 0.429], [13.337, 11.501, 13.022], [2.137, 4.307, 9.285], [13.688, 8.359, 8.236], [7.24, 10.405, 8.136], [10.26, 4.64, 3.448], [2.129, 12.761, 9.566], [4.678, 11.805, 8.607]], "Te": [[7.092, 2.687, 7.597], [10.277, 2.566, 13.608], [0.22, 4.04, 7.669], [5.196, 10.669, 13.117], [7.884, 14.625, 4.607], [6.505, 5.256, 3.659], [14.723, 13.807, 0.599], [11.527, 13.809, 6.7], [13.233, 13.818, 4.433], [8.576, 11.986, 1.487], [8.726, 13.163, 12.581], [5.571, 7.146, 14.697], [1.331, 9.031, 14.393], [3.942, 4.659, 1.42], [12.573, 1.983, 10.498], [14.336, 11.039, 5.636], [8.377, 4.925, 8.463], [7.162, 0.552, 11.987], [3.099, 6.485, 5.335], [1.864, 3.257, 4.304], [7.826, 4.704, 11.113], [1.413, 6.364, 0.113], [4.241, 0.456, 5.439]]}}, "structure_relaxed_by_dft": {"cubic_cell_side_angstrom": 14.92, "positions_angstrom": {"Ge": [[13.662, 4.724, 2.279], [3.434, 1.671, 14.23], [13.425, 5.78, 9.173], [13.847, 12.139, 9.748], [3.489, 8.862, 1.354]], "Se": [[4.479, 10.994, 0.922], [1.275, 0.909, 5.735], [6.389, 7.023, 10.968], [4.306, 8.786, 6.318], [6.749, 12.86, 7.798], [2.596, 13.124, 2.896], [12.487, 8.279, 1.154], [12.304, 5.801, 3.92], [2.308, 2.358, 1.287], [10.388, 1.588, 10.913], [3.164, 6.507, 8.89], [9.106, 10.67, 9.805], [2.984, 12.386, 7.602], [14.636, 7.578, 10.143], [7.831, 1.78, 14.034], [6.104, 9.858, 5.244], [0.331, 8.983, 6.797], [3.449, 2.816, 9.407], [7.679, 11.473, 11.591], [8.547, 1.906, 2.476], [11.316, 0.494, 14.466], [1.943, 9.438, 3.138], [9.473, 5.82, 1.415], [10.163, 11.992, 6.198], [6.801, 13.281, 3.116], [1.996, 0.94, 12.487], [10.522, 10.875, 14.094], [10.787, 2.547, 3.143], [11.113, 13.407, 2.918], [5.081, 0.083, 14.875], [12.867, 4.719, 0.04], [12.274, 12.202, 0.128], [10.758, 7.251, 13.188], [13.588, 0.996, 13.948], [5.589, 1.127, 2.055], [4.438, 3.49, 13.045], [4.094, 6.639, 11.091], [3.197, 11.107, 4.163], [12.682, 13.158, 11.537], [7.98, 9.33, 6.607], [12.684, 10.052, 3.986], [1.002, 11.25, 10.521], [4.236, 13.197, 10.803], [14.313, 13.935, 8.199], [13.999, 2.445, 2.866], [9.244, 10.185, 3.073], [12.387, 10.462, 8.953], [0.806, 5.908, 2.523], [12.022, 7.132, 7.779], [5.044, 4.96, 5.911], [5.426, 9.973, 9.289], [13.7, 9.675, 12.719], [1.084, 14.908, 9.637], [7.284, 8.967, 14.132], [8.904, 5.355, 5.004], [9.371, 1.168, 7.319], [0.751, 12.654, 13.92], [12.283, 4.689, 10.961], [1.146, 4.503, 11.47], [5.162, 7.228, 1.986], [9.926, 14.858, 9.274]], "Si": [[11.91, 9.056, 14.007], [2.784, 2.911, 11.581], [10.879, 11.431, 4.083], [11.385, 6.459, 0.332], [13.618, 11.914, 13.221], [1.99, 4.592, 9.329], [13.651, 8.661, 8.379], [7.381, 10.709, 8.338], [10.336, 4.797, 3.314], [2.254, 12.993, 9.678], [4.868, 12.144, 8.857]], "Te": [[7.263, 2.487, 7.889], [10.139, 2.793, 14.08], [0.095, 4.345, 7.678], [5.363, 10.521, 13.508], [7.999, 0.213, 4.403], [6.72, 4.122, 4.173], [14.819, 14.392, 0.72], [11.759, 13.964, 6.638], [13.234, 13.956, 4.245], [8.428, 12.075, 1.562], [8.857, 13.468, 12.555], [5.998, 6.815, 14.504], [1.901, 8.15, 14.34], [4.57, 3.493, 1.849], [12.902, 2.241, 10.777], [14.401, 11.093, 5.593], [8.543, 4.811, 8.531], [7.403, 0.787, 11.712], [3.565, 6.807, 4.93], [1.107, 3.047, 4.378], [7.867, 4.945, 11.173], [1.904, 5.543, 0.224], [3.34, 14.863, 4.507]]}}, "run_times": ["melt and quench on a learned NEP in LAMMPS, and an anneal on PET-MAD-S 1.6, 6 runs (100 atoms): 961 to 1,336 s each on 4 vCPUs (AMD EPYC).", "r²SCAN+rVV10 relaxation in VASP, 6 runs (100 atoms): 1,092 to 7,732 s each on 16 vCPUs (AMD EPYC).", "r²SCAN response to a field in VASP, with no result, 2 runs: 137 to 606 s each on 16 vCPUs (AMD EPYC).", "r²SCAN+rVV10 elastic constants in VASP, 5 runs (100 atoms): 1,189 to 2,165 s each on 16 vCPUs (AMD EPYC).", "HSE06 levels in VASP, 4 runs (100 atoms): 163 to 2,286 s each on 16 vCPUs (AMD EPYC).", "r²SCAN optical spectrum in VASP, 4 runs (100 atoms): 753 to 975 s each on 16 vCPUs (AMD EPYC).", "r²SCAN response to a field in VASP, 2 runs (100 atoms): 2,875 to 3,220 s each on 16 vCPUs (AMD EPYC).", "r²SCAN+rVV10 force constants in VASP, 2 runs (100 atoms): 766 to 839 s each on 16 vCPUs (AMD EPYC, Intel Xeon).", "r²SCAN+rVV10 elastic constants in VASP, with no result: 9,261 s on 16 vCPUs (Intel Xeon)."]}